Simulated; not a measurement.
{"formula": "Ra2YWO6", "space_group": "R-3m", "property": "refractive index and optical absorption", "method": {"name": "r²SCAN+U by independent particles, moved to HSE06's gap, without excitons, local fields, phonons or spin–orbit coupling", "program": "dft", "known_error": "We have no test on magnets, and in our tests on 54 other crystals with direct gaps over 1.2 eV, it missed the refractive index measured below the gap by 3% on average."}, "notes": ["In a magnet one shift for all transitions is crude, and those within an ion's own shell, which colour many such crystals, are missing. If p, d or f levels of W form a band edge, spin–orbit coupling mixes them, which can brighten a weak or forbidden transition, though not one that parity forbids.", "Spin–orbit coupling, which is left out, may change the gap and this spectrum.", "The onsets share the error of HSE06's gap. In our one test on a magnet of a 4d or 5d metal HSE06's gap was about 2 eV wider than the measured one, and in 44 magnetic insulators of 3d metals it missed by 0.7 eV on average.", "The remaining notes are on the crystal's structure and ground state.", "Nearly all the compounds of Ra from which the hull is built are copies of like elements' compounds, so a missing competing phase is likelier than usual.", "The gap in r²SCAN+U may be too narrow, but a U on Mo or W can also open a gap in a crystal that is really a metal.", "The magnetic orders were compared without spin–orbit coupling, which is strong on W, and can change which is lowest.", "r²SCAN+U can choose the wrong magnetic order, or give one to a crystal that really has none.", "A U can give moments to a compound with one d electron that really has none, as it does the metal SrVO₃, and VO₂, whose ions really pair.", "With a U, an order of the d orbitals can distort a crystal far more than it really does."], "caution": "Some of these results are doubtful; see the notes after them.", "structure": {"cell": {"a": 6.048, "c": 14.553}, "sites": [["Ra", "6c", 0, 0, 0.2514], ["Y", "3a", 0, 0, 0], ["W", "3b", 0, 0, 0.5], ["O", "18h", 0.1574, 0.8426, 0.5768]], "relaxed_in": "r²SCAN+U (U = 3 eV on W)", "starting_structure": "a guess, made by putting other elements into another crystal's structure, with its cell estimated from like compounds, by learned potentials and a fit to DFT's volumes"}, "values": {"refractive_index_at_long_wavelengths": 2.3, "electronic_permittivity": 5.28, "refractive_index_at_589_nm": 2.01, "refractive_index_at_589_nm_by_polarisation": {"across c": 2.0, "along c": 2.03}, "birefringence_at_long_wavelengths": 0.089, "birefringence_at_589_nm": 0.229, "abbe_number": null, "onset_of_direct_absorption_at_1_per_μm_eV": 1.29, "onset_above_band_gap_eV": 0.39, "onset_of_direct_absorption_at_10_per_μm_eV": 1.37, "direct_absorption_at_589_nm_per_μm": 1.2, "efficiency_of_an_ideal_solar_cell_0.5_μm_thick_by_direct_absorption_percent": 16.4}, "ground_state": {"method": "r²SCAN+U", "program": "dft", "energy_above_hull_meV_per_atom": 0, "magnetic_order": "antiferromagnetic"}, "notes_on_the_results": {"notes": ["Every transition is moved down by 0.13 eV, which makes the least direct gap 1.29 eV, as in HSE06. The band gap in HSE06 is 0.90 eV, and without phonons nothing is absorbed between the two.", "The transition across r²SCAN+U's least direct gap is weak: its Kane energy 2|p|²/m is 0.12 eV, as a mean over polarisations (0.01 across c and 0.32 along c). No transition at that point up to 3.0 eV higher has a mean Kane energy of 1 eV. But absorption is strong just above that gap, so the transition across the least direct gap doesn't describe the edge.", "The polarisations' onsets lie close together: their spread, from where one reaches 1 per μm to where all do, is 0.02 eV.", "Up to 8 eV, the mean ε₂, smoothed by 0.1 eV, has peaks of 3.0 at 1.4 eV, 0.23 at 2.7 eV, 4.7 at 5.0 eV and 4.9 at 7.1 eV.", "Light of 589 nm lies above the direct gap, so the index there is the real part of a complex one, which we haven't tested and which can change fast with the wavelength. The mean index rises by 0.1232 from 656 to 486 nm, for an Abbe number of 8.2, which doesn't count, since the crystal absorbs at or near those wavelengths.", "Sunlight (AM1.5G) offers 52.1 mA/cm² above the band gap of 0.90 eV, of which a film 500 nm thick on a mirror, with no reflection at its front, absorbs 29.9 by direct transitions. With only the radiative loss of a perfect absorber with that gap, a film's efficiency would be 16.4%. With so indirect a gap a real film also absorbs with a phonon's help, as silicon does, and could be far more efficient.", "The order of its spins splits polarisations that the given structure makes alike, so the spread of the onsets is unsure, and the birefringence may owe something to that order.", "HSE06 can hold up moments and open a false gap in a compound of a 4d or 5d metal that is really a metal, as many ruthenates and molybdates are.", "The remaining notes are on the crystal's structure and ground state.", "The crystal's relaxation began in space group Fm-3m with 10 atoms in the primitive cell, and didn't keep that symmetry.", "The lowest calculated mixture of competing phases rests on the fitted energy of W, with which that metal's compounds are usually off by 0.1 eV for each of its atoms, and seldom by over 0.3. Alloys and other metal-rich compounds of W are left out in r²SCAN+U, and one of them might lower the mixture."]}, "run_times": {"this_property": ["HSE06 single point with band energies, 2 runs (20 atoms, 24 k-points, bands at 5 k-points, spin-polarised): 2.1 to 2.7 min each on 32 vCPUs (Intel Xeon).", "PBEsol+U single point, 2 runs (20 atoms, 15 k-points, spin-polarised): 37 to 38 s each on 4 vCPUs (Intel Xeon).", "PBEsol+U search for the lowest filling of the orbitals (20 atoms, 15 k-points, spin-polarised, light settings): 4.0 min on 4 vCPUs (Intel Xeon).", "r²SCAN+U single point with independent-particle optics, 2 runs (20 atoms, 200 k-points, spin-polarised): 43 s (1 k-point for the optics, 67 empty bands) and 37 min (104 empty bands, k·p interpolation between the k-points) on 16 vCPUs.", "Together these used 13 vCPU-hours."]}}